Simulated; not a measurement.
{"formula": "BaRu3Sn6", "space_group": "Cmcm", "property": "relaxed structure and formation energy", "method": {"name": "r²SCAN", "program": "dft", "known_error": "On alloys and other crystals with few anions or none in our tests, it missed measured formation enthalpies by 0.05 eV per atom and volumes by 1.5% on average. Its competing phases and elements may have used one too. Put on one zero, their energies agreed within 0.13 meV per atom in nine of ten, but about one magnetic run in fifty ended in another state."}, "notes": ["A learned potential took the relaxation's first steps, and DFT finished it. No distortion of lower symmetry was looked for, except any that an order of spins or orbitals brings, so the crystal may be unstable against one.", "The values with spin–orbit coupling rest on a further run, with no atom moved. All the others leave it out.", "The hull is built from a list of measured and predicted phases of these elements, in the same method. Most of those were relaxed by a learned potential and then loosely by DFT, which in a few left the potential's cell as it was.", "In our tests the cohesive energies of 22 transition metals missed by 0.4 eV per atom on average, and a compound carries its elements' errors in proportion.", "The states at the Fermi level are averaged over about 0.1 eV.", "A label such as Ru1 counts that element's sites, in the structure's order.", "The formation energy is relative to bcc Ba, hcp Ru and grey Sn.", "Our list of phases has no other structure of this formula, so none was compared.", "r²SCAN puts grey tin, the reference for Sn, about 0.1 eV per atom too far below white tin, the metal (against the real difference in Mehl et al., arXiv:2010.07168). So a metal's formation energy can be about 0.1 eV too high for each Sn atom, as our fit to measured intermetallics also finds, with a wide scatter. That changes its energy above the hull only where elemental Sn is a competing phase."], "structure": {"cell": {"a": 8.141, "b": 26.32, "c": 4.468}, "sites": [["Ba", "4c", 0, 0.0898, 0.25], ["Ru", "4c", 0, 0.5376, 0.25], ["Ru", "8g", 0.1887, 0.7162, 0.25], ["Sn", "4c", 0, 0.2514, 0.25], ["Sn", "4c", 0, 0.6352, 0.25], ["Sn", "8g", 0.1904, 0.8231, 0.25], ["Sn", "8g", 0.191, 0.4527, 0.25]], "relaxed_in": "r²SCAN", "before_relaxation": {"source": "a calculated one from the Materials Project", "space_group": "Cmcm", "cell": {"a": 8.235, "b": 26.521, "c": 4.479}, "sites": [["Ba", "4c", 0, 0.0883, 0.25], ["Ru", "4c", 0, 0.538, 0.25], ["Ru", "8g", 0.1885, 0.7152, 0.25], ["Sn", "4c", 0, 0.2502, 0.25], ["Sn", "4c", 0, 0.6349, 0.25], ["Sn", "8g", 0.1904, 0.8233, 0.25], ["Sn", "8g", 0.1934, 0.4541, 0.25]]}}, "values": {"formation_energy_eV_per_atom": -0.313, "energy_above_hull_meV_per_atom": 0, "cohesive_energy_eV_per_atom": 4.36, "band_gap_eV": 0.0, "states_at_fermi_level_per_eV_per_atom": 0.41, "unenhanced_sommerfeld_coefficient_mJ_per_K2_per_mol_of_atoms": 0.97, "density_g_per_cm3": 8.0, "volume_Å3_per_atom": 23.93, "magnetic_order": "none", "formation_energy_with_spin_orbit_eV_per_atom": -0.312, "band_gap_with_spin_orbit_eV": 0.0, "states_at_fermi_level_with_spin_orbit_per_eV_per_atom": 0.42, "dimensions_of_bonding": 3, "is_polar": false, "nearest_neighbours_Å": {"Ru–Sn": 2.57, "Ba–Sn": 3.55}, "neighbours": {"Ba": "13 Sn (8 at 3.55 to 3.56 and 5 at 4.24 to 4.40 Å) and 4 Ru (2 at 4.18 and 2 at 4.30 Å)", "Ru1": "7 Sn (1 at 2.57, 2 at 2.72 and 4 at 2.73 Å) and 2 Ru at 2.98 Å", "Ru2": "7 Sn at 2.63 to 2.84 Å and 3 Ru (2 at 3.02 and 1 at 3.07 Å)", "Sn1": "6 Ru (2 at 2.70 and 4 at 2.84 Å) and 6 Sn (2 at 3.15 and 4 at 3.35 Å)", "Sn2": "3 Ru (1 at 2.57 and 2 at 2.63 Å)", "Sn3": "3 Ru (2 at 2.65 and 1 at 2.81 Å), 7 Sn at 3.10 to 3.55 Å and 2 Ba at 3.56 Å", "Sn4": "3 Ru (1 at 2.72 and 2 at 2.73 Å), 6 Sn at 3.11 to 3.57 Å and 3 Ba (2 at 3.55 and 1 at 4.40 Å)"}, "lowest_mixture_of_other_formulas": [{"formula": "Ru2Sn3", "space_group": "P-4c2", "share_of_atoms": 0.667, "formation_energy_eV_per_atom": -0.151, "structure_is_from": "the Materials Project"}, {"formula": "BaSn2", "space_group": "P-3m1", "share_of_atoms": 0.3, "formation_energy_eV_per_atom": -0.696, "structure_is_from": "the Materials Project"}, {"formula": "Ru", "share_of_atoms": 0.033}], "energy_above_that_mixture_meV_per_atom": -4}, "notes_on_the_results": {"notes": ["The relaxed crystal is itself among the listed phases, one from the Materials Project, and the Materials Project or the COD lists a sample in its space group.", "No lower state came from starting with parallel or opposed spins. The first, coarse run had moments, which died in the relaxation."]}, "run_times": {"relaxation_and_ground_state": ["r²SCAN single point, 3 runs (20 atoms): from 18 s (80 k-points, light settings) to 35 s (18 k-points, spin-polarised) on 4 vCPUs (AMD EPYC), summing to 71 s.", "r²SCAN single point, 9 runs: from 11 s (20 atoms, 80 k-points, spin-polarised, light settings) to 42 s (40 atoms, 40 k-points, spin-polarised, light settings) on 16 vCPUs, summing to 3.6 min.", "r²SCAN relaxation, 2 runs (20 atoms, 96 k-points, spin-polarised, 5 steps): 29 to 51 s each on 16 vCPUs (AMD EPYC).", "r²SCAN single point with band energies (20 atoms, 112 k-points, bands at 112 k-points): 30 s on 16 vCPUs (AMD EPYC).", "r²SCAN single point with density of states (20 atoms, 56 k-points, 448-point k-mesh for the density of states): 17 s on 16 vCPUs (AMD EPYC).", "r²SCAN+SOC single point with density of states (20 atoms, 56 k-points, 448-point k-mesh for the density of states): 94 s on 16 vCPUs (AMD EPYC).", "Together these used 2.0 vCPU-hours."]}}